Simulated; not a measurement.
{"formula": "Cr4GeSe8", "space_group": "F-43m", "property": "lattice thermal conductivity", "of": {"temperature_K": 600}, "method": {"name": "the phonons' Boltzmann equation with three-phonon, four-phonon and isotope scattering but none by electrons or spins, and wave-like tunnelling between branches, on forces from r²SCAN", "program": "The DFT code, phono3py 4.13 and FourPhonon 1.3, with our own scripts for the force constants", "known_error": "In our test of r²SCAN near 300 K on 44 crystals that are bonded in three dimensions, it lay typically 13% above single crystals' measured values and 50% above polycrystals', and one in ten was off by a factor of 2. None of those was a metal or a magnet, or held hydrogen."}, "notes": ["The crystal is taken as perfectly ordered, and any mixing of its elements on one kind of site, as in a solid solution, would usually lower the conductivity, and greatly if their masses differ widely.", "The conductivity is a mean over directions, for the perfect lattice as it is at 0 K, whether or not that survives to this temperature.", "The force constants were fitted to the forces in 30 randomly displaced supercells, without the long-range forces of Born charges, which need a gap.", "In r²SCAN the crystal has no gap, or one of under 0.1 eV. Heat that electrons carry, which is most of a good metal's, is left out, and so is their scattering of phonons. In our test, InAs, InSb and black phosphorus, whose calculated gaps are under 0.1 eV, came within 13% of their measured conductivities. Cu, TiC and θ-TaN came within 15% of the lattice's part in published calculations that have that scattering, but W was 4 times as high. Al was about 2 to 3.5 times as high as published even without it. TiN, HfN, TaC and NbC, which were checked for their high values, were 4 to 9 times as high as published lattice parts.", "The strongest bonds set the cubic forces' share, which says little of a loosely held atom.", "The carriers' medians are weighted by the heat that each mode carries, and that of the free path needn't be the product of the other two. These medians follow whichever modes still carry the heat, so more scattering can raise them.", "Branches are counted from the lowest at each wavevector.", "The phonons' mesh has 729 wavevectors, and a listed mode's share of the heat is that of all its equivalent wavevectors together. The modes nearest Γ also stand for the longer waves that the mesh misses, so their shares, and those of the lowest frequencies, depend on the mesh.", "Tunnelling between branches is in the conductivity, and is left out of the shares of the heat and of the medians.", "An element's sites are numbered in the order in which the structure lists them.", "The heat capacity and the diffusivity too are the vibrations' alone.", "The supercells' electrons are smeared by 0.2 eV, which weakens any anomaly that comes from the Fermi surface.", "Wavevectors q are in the reciprocal axes of the conventional cell.", "The remaining notes are on the crystal's structure and ground state.", "r²SCAN can give a metal moments that are too large, or that the real one lacks, and can choose the wrong order."], "caution": "Some of these results are doubtful; see the notes after them.", "structure": {"cell": {"a": 10.492}, "sites": [["Cr", "16e", 0.383, 0.383, 0.383], ["Ge", "4a", 0, 0, 0], ["Se", "16e", 0.134, 0.134, 0.134], ["Se", "16e", 0.6178, 0.6178, 0.6178]], "relaxed_in": "r²SCAN", "starting_structure": "a calculated one, made by putting other elements into a structure from the Materials Project or the Crystallography Open Database and relaxing it with the learned potential PET-OMat"}, "values": {"conductivity_W_per_m_K": 3.7, "isotopically_pure_conductivity_W_per_m_K": 3.7, "conductivity_in_100_nm_grains_W_per_m_K": 2.2, "frequency_below_which_heat_is_carried_in_100_nm_grains_cm-1": {"50%": 47, "90%": 100}, "percent_of_heat_by_the_lowest_three_branches_in_100_nm_grains": 83, "lattice_thermal_diffusivity_mm2_per_s": 2.0, "isochoric_heat_capacity_MJ_per_m3_K": 1.83, "heat_carriers": {"median_free_path_nm": 59, "median_speed_km_per_s": 2.1, "median_lifetime_ps": 24, "percent_of_heat_capacity_that_carries_half_the_heat": 0.69}, "frequency_below_which_heat_is_carried_cm-1": {"50%": 37, "90%": 74}, "percent_of_heat_by_frequency_cm-1": {"0 to 20": 19, "20 to 40": 32, "40 to 60": 32, "60 to 80": 8, "80 to 100": 3, "100 to 120": 3, "over 120": 3}, "percent_of_heat_by_branch": {"1": 27, "2": 38, "3": 25, "4": 2, "5": 1, "6": 1, "7 to 39": 6}, "modes_that_carry_the_most_heat": [{"branch": 3, "at": "q = (1/9, 1/9, 1/9)", "equivalent_wavevectors": 8, "frequency_cm-1": 26, "speed_km_per_s": 4.1, "lifetime_ps": 54, "percent_of_heat": 7.4}, {"branch": 1, "at": "q = (1/9, 1/9, 1/9)", "equivalent_wavevectors": 8, "frequency_cm-1": 13, "speed_km_per_s": 2.1, "lifetime_ps": 140, "percent_of_heat": 5.1}, {"branch": 2, "at": "q = (1/9, 1/9, 1/9)", "equivalent_wavevectors": 8, "frequency_cm-1": 13, "speed_km_per_s": 2.1, "lifetime_ps": 140, "percent_of_heat": 5.1}, {"branch": 2, "at": "q = (2/9, 0, 0)", "equivalent_wavevectors": 6, "frequency_cm-1": 17, "speed_km_per_s": 2.3, "lifetime_ps": 150, "percent_of_heat": 4.6}, {"branch": 1, "at": "q = (2/9, 0, 0)", "equivalent_wavevectors": 6, "frequency_cm-1": 17, "speed_km_per_s": 2.3, "lifetime_ps": 150, "percent_of_heat": 4.6}, {"branch": 3, "at": "q = (1/3, 1/9, 1/9)", "equivalent_wavevectors": 24, "frequency_cm-1": 46, "speed_km_per_s": 3.6, "lifetime_ps": 16, "percent_of_heat": 3.6}, {"branch": 2, "at": "q = (2/9, 2/9, 0)", "equivalent_wavevectors": 12, "frequency_cm-1": 24, "speed_km_per_s": 2.4, "lifetime_ps": 63, "percent_of_heat": 3.4}, {"branch": 2, "at": "q = (1/3, 1/9, 1/9)", "equivalent_wavevectors": 24, "frequency_cm-1": 27, "speed_km_per_s": 2.1, "lifetime_ps": 40, "percent_of_heat": 3.2}], "heat_capacity_weighted_anharmonic_linewidth_percent_of_frequency": 2.1, "cubic_forces_at_classical_thermal_displacements_percent_of_harmonic": 25, "four_phonon_percent_of_heat_carrying_phonons_scattering": 7, "tunnelling_percent_of_conductivity": 4}, "ground_state": {"method": "r²SCAN", "program": "dft", "energy_above_hull_meV_per_atom": 14, "magnetic_order": "antiferromagnetic", "kind_of_order_is_decided_in_this_method": false}, "notes_on_the_results": {"notes": ["The forces are those of the antiferromagnetic state that was calculated, at 0 K. Its spins then have less symmetry than the crystal, so the fit averages the force constants over their domains, and misses the harmonic forces by 2.2%. Heat that the spins carry is left out, and so is their scattering of phonons. That scattering would lower the lattice's part, above all where the spins are disordered.", "The conductivity would be 8% higher without four-phonon scattering, and unchanged in the relaxation-time approximation.", "Our own correction for the longest sound waves, which phono3py's mesh samples poorly, gives 14% of the conductivity.", "The grains' walls are taken to scatter every phonon. The conductivity in grains includes 0.16 W/(m K) of tunnelling, which was calculated again with the walls' scattering added to the modes' widths.", "Tunnelling isn't calculated again for the mean values without four-phonon scattering and with one isotope of each element, but is held at 0.16 W/(m K).", "By the fitted force constants, the lowest optical mode at Γ is 92 cm⁻¹, with 69% of its kinetic energy on Se (53% on Se2 and 15% on Se1) and 31% on Cr; and the lowest mode of the waves that double the cell, at L, is 47 cm⁻¹, moving the atoms mostly across the wavevector, with 71% of its kinetic energy on Se (43% on Se2 and 29% on Se1) and 26% on Cr. A mode can be low because its atoms are heavy, so these shares needn't show which atom is held most loosely.", "A separate calculation of its harmonic spectrum, by frozen waves, found no imaginary mode at its own wavevectors.", "The remaining notes are on the crystal's structure and ground state.", "The magnetic order is undecided, since the lowest states are too close to rank with confidence.", "In its magnetic order, a distortion strains the crystal by up to 0.3%, which is averaged out in the structure that is given.", "The ground state's bands, in r²SCAN, touch or overlap only slightly, and that functional can close a real gap."]}, "run_times": {"this_property": ["Drawing of randomly displaced supercells: 1 s on 4 vCPUs (AMD EPYC).", "r²SCAN single point, 34 runs (spin-polarised): from 89 s (78 atoms, 16 k-points) to 5.8 min (130 atoms, 18 k-points) on 16 vCPUs (AMD EPYC), summing to 1.8 h.", "phono3py and FourPhonon, phonon Boltzmann transport with three-phonon scattering and randomly sampled four-phonon processes, after a fit of force constants to given forces (13 atoms, 729 three-phonon q-points): 88 s on 16 vCPUs (AMD EPYC).", "Together these used 29 vCPU-hours."]}}